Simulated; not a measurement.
{"formula": "ScNiGe", "space_group": "Pnma", "property": "a calculation that gave no result", "of": {"calculation": "a search for hops in a learned potential", "settings": {"ion": "Ge", "by": "vacancy"}}, "method": {"name": "a search for hops in a learned potential, for the crystal as relaxed in r²SCAN", "program": "UPET 0.3.1, and the DFT code"}, "caution": "The crystal's structure or ground state is in some doubt; see the notes after the results.", "structure": {"cell": {"a": 6.464, "b": 4.064, "c": 7.034}, "sites": [["Sc", "4c", 0.0063, 0.25, 0.2078], ["Ni", "4c", 0.3126, 0.25, 0.9207], ["Ge", "4c", 0.2044, 0.25, 0.5927]], "relaxed_in": "r²SCAN", "starting_structure": "a calculated one from the Materials Project"}, "ground_state": {"method": "r²SCAN", "program": "dft", "energy_above_hull_meV_per_atom": 0, "magnetic_order": "none"}, "notes_on_the_results": {"notes": ["No barrier is given for Ge by vacancies, since the lowest path that was found between Ge's own sites needs a hop of 3.58 Å, while Ni's lie 2.37 Å from them, so that a cycle of jumps through those, which isn't tried, may be lower. So DFT had no sound path to calculate. The search ran in the learned potential PET-MAD, in a supercell of 48 atoms that repeats every 9.6 Å, with the crystal's lattice held. The vacancy and its saddles were then relaxed again in a cell of 288 atoms (16.8 Å), whose energies are given. Energies are counted from the vacancy's lowest form. The lowest hops are one of 3.58 Å, with its saddle at 3.27 eV; one of 3.92 Å in the ac plane, at 3.69 eV; one of 4.06 Å along b, at 4.03 eV; one of 4.10 Å, at 4.32 eV; one of 4.52 Å, at 4.65 eV. Of 6 candidate hops, 5 were followed to a saddle. The search dropped 1 of the 6 beforehand, for lying over about 5 eV halfway or for sliding to another resting place. As the potential relaxes them, without DFT, the hops that it followed to a saddle cross the crystal along b at 3.27 eV, which fails a check and may be far off. That figure doesn't count as a value. Every barrier, place, length and energy here, but the perfect crystal's, comes from structures that the learned potential relaxed and DFT didn't. Within one search, any second potential only recalculates the energies, with no atom moved, and its figures aren't given here.", "The remaining notes are on the crystal's structure and ground state.", "Learned potentials relaxed some other structures of this formula and put them higher, and DFT didn't calculate them, so one may still be lower."]}, "run_times": {"this_calculation": ["The learned potential PET-MAD, relaxations and nudged elastic bands for a vacancy's hops, then single points of the smaller cell in PET-OMat (47 atoms, at least 5 paths, minima and saddles relaxed again with 287 atoms): 6.1 min on 16 vCPUs (AMD EPYC)."]}}